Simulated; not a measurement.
{"formula": "Lu4PdGa12", "space_group": "Im-3m", "property": "optical response and colour of a metal", "method": {"name": "r²SCAN", "program": "dft", "known_error": "In our tests on 21 metals, its reflectance near 633 nm missed the measured one by 4 percentage points in the median, but by 19 to 28 in copper, TiN and AuAl₂, and in an earlier test by 38 in VN."}, "notes": ["The spectrum is that of independent particles, without local fields or spin–orbit coupling. The free electrons' damping isn't calculated, but taken as 0.1 eV. The transitions between bands are smeared by 0.1 eV, and their lifetimes, which would smooth peaks and dips, are left out.", "A reflectance is a flat surface's at normal incidence, and the colour is that of its mirror reflection in daylight. They and ε are means over polarisations. The film is free-standing and has that mean ε, and the sunlight is AM1.5G. The sphere is far smaller than the wavelength, and a value for a range is a mean over photon energy.", "The lowest plasmon is taken as the first energy at which ε₁ rises through zero with an ε₂ under 2, or under 5 if that zero is sharp. The strongest peak of energy loss can lie far higher. Over 8 eV ε₁ often grazes zero, so the plasmon can be many eV wide, and another zero could have counted. Its energy hasn't been tested against measurement."], "structure": {"cell": {"a": 8.456}, "sites": [["Lu", "8c", 0.25, 0.25, 0.25], ["Pd", "2a", 0, 0, 0], ["Ga", "12d", 0.25, 0, 0.5], ["Ga", "12e", 0.2969, 0, 0]], "relaxed_in": "r²SCAN", "starting_structure": "a calculated one from the Materials Project"}, "values": {"unscreened_plasma_energy_of_free_electrons_eV": 3.62, "lowest_plasmon_eV": 14.51, "interband_onset_eV": null, "reflectance_percent": {"450 nm": 65, "550 nm": 61, "633 nm": 63, "650 nm": 64}, "permittivity_at_633_nm": {"ε1": -6.5, "ε2": 27}, "interband_ε2": {"0.5 eV": 134, "0.75 eV": 79, "1 eV": 62, "1.25 eV": 45, "1.5 eV": 41, "2 eV": 27, "3 eV": 18, "5 eV": 7.8}, "plasmonic_quality_−ε1/ε2_at_633_nm": 0.24, "colour_CIELAB": {"L*": 83, "a*": 1, "b*": -2, "C*": 2}, "sunlight_absorbed_by_an_opaque_piece_percent": 32, "daylight_through_a_10_nm_film_percent": 15, "absorption_of_a_small_sphere_in_water_um2_per_um3": {"400 to 700 nm": 11, "700 to 1350 nm": 3.3}, "mean_interband_ε2_from_800_to_2500_nm": 66}, "ground_state": {"method": "r²SCAN", "program": "dft", "energy_above_hull_meV_per_atom": 0, "magnetic_order": "none"}, "notes_on_the_results": {"notes": ["With the transitions between bands, the lowest plasmon lies at 14.51 eV, where the mean ε₁ rises through zero and ε₂, with the free electrons' part, is 0.31.", "The mean ε₂ of the transitions between bands is already over 1 at 0.3 eV, the lowest energy that is looked at, so no onset is given. A clear window, in which it stays under 1 just above the plasmon, is looked for only where the plasmon lies under 5 eV.", "The absorption of a small sphere of it in water has no strong, clear peak between 0.5 and 5 eV, but rises to 66 μm² per μm³ by 5 eV. The sphere's plasmon needs ε₁ near −3.5 and a small ε₂."]}, "run_times": {"this_property": ["r²SCAN single point with independent-particle optics (17 atoms, 6×6×6 k-mesh, 252 bands, k·p interpolation between the k-points): 1.9 min on 4 vCPUs (AMD EPYC)."]}}